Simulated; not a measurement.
{"material": "amorphous Hf₇₀Al₂₃Si₇ oxide", "family": "amorphous high-κ oxides", "design": {"base": "Hf", "second": "Al", "second_percent": 23, "third": "Si", "third_percent": 7, "fourth": null, "fourth_percent": 0, "nitrogen": 0}, "nominal_atomic_percent": {"Al": 7.97, "Hf": 24.26, "O": 65.34, "Si": 2.43}, "method": "One cell of this glass, which learned potentials quenched from the melt and DFT then relaxed. One cell's values scatter about the glass's. Springs kept the hot anions from pairing. So fast a quench leaves more disorder than a real glass has, and the composition may really crystallise or unmix. VASP then calculated the cells in r²SCAN+rVV10 at one k-point, without spin. A cell counts as relaxed if no force is over 0.15 eV/Å. A learned potential proposes how the ions follow a strain or a field, and directions in which it slides are pinned. That can leave one cell's modulus a fifth too high. The moduli are Voigt's averages, an upper bound. Neighbours are counted within 1.32 times the cation's usual distance to its three nearest anions, and their means are over the cations. The mean bond length averages each kind of bond's median. The formation energy is from the elements' crystals and molecules, whose runs had their own cutoff and k-meshes, with no correction. The electrons' responses are plain r²SCAN's. The spectrum is of independent electrons on a finer mesh, with the empty bands raised by HSE06's shift. Tauc's line is fitted where α is 30,000 to 200,000 per cm, and no gap is given where it ends well below the cells' lowest transitions. The index is at 633 nm, from ε∞ in a finite field, with that spectrum's dispersion.", "check_against_measurements": {"summary": "Against measurements on dense films and bulk glasses of oxides and oxynitrides, this method's mean error, and its root-mean-square error in a change, were: density 1% low and 5% (45 cases); Young's modulus 18% low and 21% (29 cases); index 1% high and 3% (34 cases); dielectric constant κ 3% low and 37% (76 cases); Tauc gap 13% low and 23% (31 cases, and 1 with no value). Over amorphous materials of all sorts, they were 1% high and 2% for 50 bond lengths, and 1% high and 13% for 53 coordination numbers. No formation energy or thermal conductivity was compared.", "properties": {"density": {"bar": "met", "least_change_taken_as_resolved": "12%"}, "Young's modulus": {"bar": "missed, with an error in a change of 21% (23% among films), against a bar of 11% and 64% for predicting no change", "least_change_taken_as_resolved": "26%"}, "refractive index": {"bar": "missed, with an error in a change of 4.1% among films, against a bar of 3.5% and 19% for predicting no change", "least_change_taken_as_resolved": "7%"}, "dielectric constant κ": {"bar": "missed, with an error in a change of 37% (45% among films), against a bar of 15% and 90% for predicting no change", "least_change_taken_as_resolved": "57%"}, "Tauc gap": {"bar": "missed, with an error in a change of 23%, against a bar of 9% and 39% for predicting no change", "least_change_taken_as_resolved": "26%"}, "mean bond length": {"bar": "missed, with an error in a change of 2.7% among films, against a bar of 2% and 22% for predicting no change", "least_change_taken_as_resolved": "4%"}, "mean coordination number": {"bar": "missed, with an error in a change of 13% (15% among films), against a bar of 10% and 69% for predicting no change", "least_change_taken_as_resolved": "17%"}}}, "atoms_in_the_cell": {"Al": 8, "Hf": 24, "O": 64, "Si": 2}, "density_g_per_cm3": 7.524, "youngs_modulus_gpa": 134.874, "mean_coordination": 5.647, "mean_bond_length_angstrom": 2.014, "formation_energy_ev_per_atom": -3.564, "static_dielectric_constant": 13.933, "refractive_index": 1.942, "tauc_gap_ev": 5.746, "bulk_modulus_gpa": 121.626, "shear_modulus_gpa": 51.276, "electronic_dielectric_constant": 3.676, "hse06_gap_between_levels_at_gamma_ev": 5.159, "failures": [], "structure_from_the_learned_potential": {"cubic_cell_side_angstrom": 10.734, "positions_angstrom": {"Al": [[6.71, 0.046, 1.767], [6.186, 10.125, 9.517], [10.17, 6.53, 9.138], [9.275, 9.504, 8.472], [3.994, 3.065, 6.223], [8.515, 9.884, 5.422], [0.422, 6.233, 4.837], [9.326, 6.317, 1.032]], "Hf": [[8.395, 6.695, 3.942], [2.787, 7.395, 3.456], [6.88, 3.109, 9.246], [10.401, 1.726, 3.784], [2.149, 5.909, 10.53], [4.026, 3.484, 0.024], [9.055, 4.609, 6.33], [1.957, 2.151, 8.743], [10.154, 9.42, 2.26], [2.143, 1.22, 1.289], [4.048, 8.361, 7.009], [5.581, 5.234, 4.448], [9.432, 1.555, 7.276], [6.938, 7.078, 9.226], [5.819, 0.531, 6.962], [5.692, 8.698, 4.133], [1.349, 9.398, 9.8], [2.524, 4.17, 3.106], [7.508, 3.406, 1.761], [4.053, 8.559, 0.611], [4.722, 5.255, 8.065], [5.037, 1.81, 3.573], [9.651, 1.097, 0.398], [0.64, 9.183, 5.267]], "O": [[7.462, 5.492, 5.445], [8.343, 2.609, 10.636], [8.629, 6.718, 10.209], [2.535, 9.698, 6.203], [0.755, 1.754, 10.645], [8.374, 5.234, 2.027], [1.703, 7.465, 5.282], [9.22, 5.93, 7.756], [7.635, 8.546, 4.783], [2.582, 10.07, 0.681], [6.54, 1.027, 8.854], [0.222, 2.553, 7.879], [8.183, 3.079, 7.615], [10.526, 9.679, 0.318], [1.071, 5.876, 8.65], [5.678, 7.659, 10.536], [0.291, 0.565, 2.11], [2.782, 7.988, 9.659], [0.129, 6.138, 0.182], [2.76, 3.976, 7.315], [9.772, 9.844, 6.732], [6.341, 1.722, 1.929], [9.593, 2.552, 5.458], [7.689, 0.41, 6.324], [9.633, 10.381, 4.128], [5.536, 7.161, 7.691], [5.332, 9.644, 5.931], [2.174, 3.863, 9.783], [7.578, 9.076, 8.863], [3.099, 6.437, 7.268], [5.073, 4.515, 6.241], [4.863, 9.829, 8.359], [3.505, 0.574, 4.249], [8.406, 10.463, 1.467], [6.064, 3.764, 0.317], [3.925, 5.694, 3.422], [1.145, 8.948, 3.296], [3.672, 3.286, 4.498], [2.666, 7.228, 1.35], [3.72, 2.392, 2.031], [9.707, 5.22, 4.471], [4.289, 7.584, 5.091], [6.226, 3.676, 3.425], [2.79, 4.597, 1.238], [5.701, 10.13, 0.469], [1.21, 2.672, 3.009], [5.427, 1.967, 5.692], [1.027, 0.633, 5.186], [9.997, 7.67, 4.933], [6.676, 5.108, 8.762], [9.364, 0.44, 9.089], [3.126, 1.524, 6.783], [0.701, 5.144, 6.214], [6.076, 10.568, 3.413], [4.887, 3.203, 8.694], [1.594, 0.106, 8.608], [6.408, 6.842, 3.446], [10.518, 8.3, 8.829], [4.295, 8.635, 2.628], [4.073, 5.495, 9.931], [9.283, 7.607, 2.237], [1.358, 5.799, 3.395], [9.115, 2.283, 2.34], [3.302, 1.649, 10.341]], "Si": [[2.613, 0.502, 5.584], [1.849, 5.361, 7.324]]}}, "structure_relaxed_by_dft": {"cubic_cell_side_angstrom": 10.718, "positions_angstrom": {"Al": [[6.704, 0.047, 1.772], [6.178, 10.093, 9.511], [10.153, 6.521, 9.126], [9.268, 9.498, 8.471], [3.998, 3.059, 6.208], [8.496, 9.876, 5.418], [0.413, 6.225, 4.84], [9.313, 6.301, 1.038]], "Hf": [[8.378, 6.69, 3.939], [2.779, 7.385, 3.45], [6.876, 3.097, 9.229], [10.38, 1.719, 3.779], [2.149, 5.905, 10.501], [4.023, 3.483, 0.04], [9.031, 4.589, 6.319], [1.969, 2.151, 8.723], [10.138, 9.407, 2.256], [2.138, 1.226, 1.301], [4.035, 8.336, 7.012], [5.56, 5.251, 4.442], [9.435, 1.536, 7.259], [6.941, 7.066, 9.186], [5.799, 0.528, 6.964], [5.677, 8.687, 4.139], [1.357, 9.387, 9.788], [2.51, 4.171, 3.099], [7.493, 3.406, 1.757], [4.051, 8.551, 0.611], [4.716, 5.24, 8.06], [5.044, 1.82, 3.569], [9.641, 1.112, 0.404], [0.636, 9.169, 5.269]], "O": [[7.44, 5.48, 5.43], [8.335, 2.623, 10.622], [8.617, 6.71, 10.202], [2.539, 9.676, 6.175], [0.756, 1.762, 10.635], [8.351, 5.23, 2.034], [1.697, 7.448, 5.295], [9.193, 5.924, 7.745], [7.62, 8.535, 4.789], [2.587, 10.06, 0.673], [6.527, 1.018, 8.854], [0.234, 2.556, 7.857], [8.183, 3.066, 7.612], [10.522, 9.666, 0.321], [1.061, 5.865, 8.631], [5.677, 7.662, 10.492], [0.297, 0.561, 2.111], [2.793, 7.978, 9.63], [0.128, 6.123, 0.183], [2.756, 3.954, 7.288], [9.762, 9.851, 6.728], [6.338, 1.723, 1.927], [9.575, 2.553, 5.451], [7.669, 0.417, 6.312], [9.614, 10.367, 4.122], [5.534, 7.14, 7.663], [5.308, 9.625, 5.934], [2.183, 3.866, 9.744], [7.571, 9.064, 8.833], [3.092, 6.417, 7.264], [5.061, 4.511, 6.228], [4.85, 9.797, 8.358], [3.497, 0.578, 4.221], [8.4, 10.456, 1.468], [6.053, 3.752, 0.312], [3.914, 5.681, 3.384], [1.148, 8.932, 3.296], [3.654, 3.278, 4.493], [2.662, 7.218, 1.339], [3.722, 2.406, 2.03], [9.688, 5.216, 4.462], [4.289, 7.539, 5.085], [6.207, 3.682, 3.421], [2.749, 4.581, 1.224], [5.692, 10.115, 0.481], [1.21, 2.657, 3.009], [5.429, 1.971, 5.683], [1.022, 0.64, 5.184], [9.979, 7.662, 4.938], [6.666, 5.092, 8.753], [9.347, 0.448, 9.084], [3.144, 1.505, 6.771], [0.69, 5.12, 6.203], [6.073, 10.554, 3.417], [4.876, 3.183, 8.666], [1.577, 0.109, 8.583], [6.393, 6.843, 3.432], [10.508, 8.289, 8.818], [4.288, 8.615, 2.629], [4.076, 5.481, 9.932], [9.286, 7.588, 2.244], [1.346, 5.797, 3.394], [9.106, 2.286, 2.333], [3.29, 1.652, 10.332]], "Si": [[2.612, 0.499, 5.565], [1.842, 5.338, 7.311]]}}, "run_times": ["melt and quench on the learned potential PET-MAD-S 1.6 (with VASP's single points, to correct its pressure), 6 runs (98 to 101 atoms): 4,480 to 9,635 s each on 4 vCPUs (AMD EPYC, Intel Xeon).", "r²SCAN+rVV10 relaxation in VASP, 6 runs (98 to 101 atoms): 319 to 516 s each on 16 vCPUs (AMD EPYC).", "r²SCAN response to a field in VASP, 4 runs (98 to 101 atoms): 1,283 to 1,733 s each on 16 vCPUs (AMD EPYC, Intel Xeon).", "r²SCAN+rVV10 force constants in VASP, 4 runs (98 to 101 atoms): 677 to 1,317 s each on 16 vCPUs (AMD EPYC, Intel Xeon).", "r²SCAN+rVV10 elastic constants in VASP, 5 runs (98 to 101 atoms): 812 to 1,976 s each on 16 vCPUs (AMD EPYC, Intel Xeon).", "HSE06 levels in VASP, 4 runs (98 to 101 atoms): 201 to 386 s each on 16 vCPUs (AMD EPYC, Intel Xeon).", "r²SCAN optical spectrum in VASP, 4 runs (98 to 101 atoms): 515 to 937 s each on 16 vCPUs (AMD EPYC, Intel Xeon).", "r²SCAN+rVV10 elastic constants in VASP, with no result: 1,331 s on 16 vCPUs (AMD EPYC)."]}